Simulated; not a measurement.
{"formula": "MgHg4S5", "space_group": "I-4m2", "property": "dielectric response", "method": {"name": "r²SCAN perturbation theory for the field, and r²SCAN+rVV10 finite displacements for the vibrations, at 0 K", "program": "dft", "known_error": "In our tests against measurements, in r²SCAN, electronic permittivities of main-group and closed-shell compounds were typically 4% too high (65 crystals), and static ones under 20 were 4% off (85, mostly measured at room temperature)."}, "notes": ["In our tests on crystals that have gaps under 1.5 eV and no Pb or Bi, the electronic permittivity was up to 40% off.", "The indices and the reflectance, at normal incidence, hold well below the gap and above the vibrations, and the polarisability is by Clausius and Mossotti's relation. A single permittivity is a mean over directions, and the single index and the reflectance follow from the mean electronic permittivity. The principal indices are listed lowest first, and the birefringence is their spread.", "Tensors have x along a and y in the plane of a and b, and a Born tensor is that of the atom at its site's listed position, with a row for each direction of the field. An element's sites are numbered in the structure's order.", "The listed frequencies are harmonic, at Γ and transverse, with each degenerate set given once. Stability away from Γ wasn't calculated.", "The static permittivity is for a cell that keeps its shape, so it leaves out any part from a piezoelectric strain.", "The remaining notes are on the crystal's structure and ground state.", "The ground state's two gaps alone don't show whether spin–orbit coupling has inverted the bands."], "caution": "Some of these results are doubtful; see the notes after them.", "structure": {"cell": {"a": 4.144, "c": 29.047}, "sites": [["Mg", "2a", 0, 0, 0], ["Hg", "4e", 0, 0, 0.1988], ["Hg", "4e", 0, 0, 0.4037], ["S", "2c", 0, 0.5, 0.25], ["S", "4f", 0, 0.5, 0.0448], ["S", "4f", 0, 0.5, 0.6476]], "relaxed_in": "r²SCAN+rVV10", "starting_structure": "a calculated one, made by putting other elements into a structure from the Materials Project or the Crystallography Open Database and relaxing it with the learned potential PET-OMat"}, "values": {"static_permittivity": 17.1, "electronic_permittivity": 8.32, "ionic_permittivity": 8.74, "refractive_index": 2.88, "principal_refractive_indices": [2.764, 2.942, 2.942], "birefringence": 0.177, "reflectance_below_the_gap": 0.235, "electronic_polarisability_Å3_per_formula_unit": 42.2, "static_permittivity_tensor": [[18.3, 0, 0], [0, 18.3, 0], [0, 0, 14.5]], "electronic_permittivity_tensor": [[8.65, 0, 0], [0, 8.65, 0], [0, 0, 7.64]], "born_charges_e": [{"site": "Mg", "mean": 2.14, "tensor": [[1.83, 0, 0], [0, 1.83, 0], [0, 0, 2.77]]}, {"site": "Hg1", "mean": 2.72, "tensor": [[2.9, 0, 0], [0, 2.91, 0], [0, 0, 2.33]]}, {"site": "Hg2", "mean": 2.76, "tensor": [[2.82, 0, 0], [0, 2.8, 0], [0, 0, 2.65]]}, {"site": "S1", "mean": -2.66, "tensor": [[-2.86, 0, 0], [0, -2.86, 0], [0, 0, -2.27]]}, {"site": "S2", "mean": -2.58, "tensor": [[-2.78, 0, 0], [0, -2.07, 0], [0, 0, -2.87]]}, {"site": "S3", "mean": -2.64, "tensor": [[-2.82, 0, 0], [0, -2.73, 0], [0, 0, -2.37]]}], "infrared_active_frequencies_cm-1": [15, 20, 24, 67, 73, 155, 182, 211, 215, 237, 253, 275, 348, 353], "permittivity_that_each_adds": [0.0, 0.0, 0.0, 1.89, 0.01, 1.17, 4.15, 0.01, 0.87, 0.16, 0.0, 0.01, 0.22, 0.24], "other_optical_frequencies_cm-1": [61, 97, 261, 276], "highest_polar_longitudinal_frequency_cm-1": 368}, "ground_state": {"method": "r²SCAN+rVV10", "program": "dft", "energy_above_hull_meV_per_atom": 50, "magnetic_order": "none"}, "notes_on_the_results": {"notes": ["The least direct gap is only 0.37 eV in r²SCAN, whose gaps are usually too narrow, so the electronic permittivity and the figures that follow from it may be too large. In our tests r²SCAN's ε∞ was 7% above measurement in GaAs, but 29% in Cu₂O, whose band edge has d states.", "Of the 8.74 that the ions add to the mean permittivity, 4.15 comes from the vibration at 182 cm⁻¹ (kinetic energy 88% S and 10% Hg), 1.89 from that at 67 cm⁻¹ (50% S, 40% Mg and 10% Hg) and 1.17 from that at 155 cm⁻¹ (62% S, 21% Hg and 17% Mg). The polar vibrations' mean frequency, weighted by what each adds and taken over inverse squares, is 118 cm⁻¹.", "The lowest optical vibration's kinetic energy is 94% Hg, and the highest one's 53% Mg and 47% S.", "The lowest frequency is too near zero to tell whether the crystal would distort, since for such a vibration a real one under 20 cm⁻¹ can't be told from an imaginary one.", "Spin–orbit coupling may invert the bands, and these values, which leave it out, could then be far off.", "The remaining notes are on the crystal's structure and ground state.", "In r²SCAN+rVV10, a gap as narrow as this crystal's is often half the real one, or less."]}, "run_times": {"this_property": ["r²SCAN+rVV10 finite-difference Γ-point phonons with their ground state (10 atoms, 243 k-points): 2.6 min on 16 vCPUs (AMD EPYC).", "r²SCAN DFPT permittivity and Born charges with their ground state (10 atoms, 243 k-points, 243-point k-mesh for the density and further k-points of its own for the field's response): 5 s on one H100 GPU.", "Together these used 42 vCPU-minutes and 5 s of an H100."]}}